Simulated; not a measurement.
{"formula": "MgGaF5", "space_group": "C222_1", "property": "surface energy and band edges", "of": {"face": "(0 0 1)", "termination": "half a plane of F, with F at 0.15 Å beneath it as cut"}, "method": {"name": "r²SCAN on a slab, with HSE06 for the band edges that are marked so", "program": "dft", "known_error": "In our tests on ten faces, ionisation energies were on average 0.4 eV off in HSE06 and 0.8 in r²SCAN, and up to 1.1 and 1.7 too low (MgO), and seven faces' affinities 0.3 and 0.4 eV off on average, and up to 0.9 and 1.2; the surface energy is untested."}, "notes": ["The band edges are the crystal's own, and leave out the face's states in the gap.", "The cut leaves half of one plane on each side, and a face that ends in a whole plane can have very different values.", "The cut breaks 11.9 Mg–F (1.93 to 2.03 Å) and 3.0 Ga–F (1.89 Å) bonds per nm², for the two new faces together.", "The slab is bare and stoichiometric. A learned potential (PET-OMat) chose its cut and starting positions, from which r²SCAN relaxed it, with its middle held. A reconstruction may have been missed.", "The remaining notes are on the crystal's structure and ground state.", "The gap of a halide in r²SCAN is typically 25 to 35% too narrow, by our tests."], "caution": "Some of these results are doubtful; see the notes after them.", "structure": {"cell": {"a": 4.744, "b": 14.141, "c": 4.575}, "sites": [["Mg", "4b", 0, 0.1887, 0.25], ["Ga", "4b", 0, 0.4083, 0.25], ["F", "4a", 0.6626, 0, 0], ["F", "8c", 0.1716, 0.3026, 0.0338], ["F", "8c", 0.1953, 0.1018, 0.9973]], "relaxed_in": "r²SCAN", "starting_structure": "a calculated one, made by putting other elements into a structure from the Materials Project or the Crystallography Open Database and relaxing it with the learned potential PET-OMat", "slab": {"atoms": 140, "thickness_A": 22.9, "surface_cell": {"a": 4.74, "b": 14.14, "gamma": 90.0}}}, "values": {"surface_energy_J_per_m2": 0.81, "ionisation_energy_eV": 10.82, "electron_affinity_eV": 4.0, "ionisation_energy_hse06_eV": 12.01, "electron_affinity_hse06_eV": 3.67, "gap_at_face_eV": 5.29, "filled_surface_states_above_valence_top_eV": 1.53, "tensile_surface_stress_averaged_over_directions_N_per_m": -0.8, "outer_atoms_move_out_from_slab_middle_A": {"F": {"least": -0.12, "greatest": 0.54}}}, "ground_state": {"method": "r²SCAN", "program": "dft", "energy_above_hull_meV_per_atom": 17, "magnetic_order": "none"}, "notes_on_the_results": {"notes": ["Relaxing forms new Mg–F bonds of 1.93 Å in place of severed ones.", "It moves F atoms by up to 2.4 Å, so the values are of a face that has rearranged, and may no longer end as it was cut.", "The gap is wider than any in our tests, so the band edges may be off by more than in those."]}, "run_times": {"this_property": ["The learned potential PET-OMat, first guess at the structure, which DFT may not use (14 atoms): 9 s on 4 vCPUs (AMD EPYC).", "The learned potential PET-OMat, screening and relaxations of candidate slabs, 3 runs (at most 128 atoms): from 2.0 min (1 face) to 11 min (15 faces) on 16 vCPUs (AMD EPYC), summing to 17 min.", "r²SCAN relaxation in a fixed cell, 8 runs (cell with vacuum): from 12 s (28 atoms, 16 k-points, 6 steps) to 1.7 min (140 atoms, 8 k-points, 6 steps) on 16 vCPUs, summing to 5.3 min.", "r²SCAN single point, 8 runs (cell with vacuum): from 12 s (84 atoms, 3 k-points) to 2.1 min (140 atoms, 10 k-points) on 16 vCPUs, summing to 4.7 min.", "r²SCAN single point, 7 runs: from 9 s (14 atoms, 80 k-points) to 22 s (28 atoms, 60 k-points) on 4 vCPUs, summing to 1.7 min.", "r²SCAN single point with band energies, 4 runs (cell with vacuum): from 22 s (42 atoms, 25 k-points, bands at 28 k-points) to 3.0 min (140 atoms, 10 k-points, bands at 18 k-points) on 16 vCPUs, summing to 5.2 min.", "r²SCAN single point with band energies, 2 runs (14 atoms, bands at 1 k-point): 7 s (36 k-points) and 8 s (60 k-points) on 4 vCPUs (Intel Xeon).", "HSE06 single point, 5 runs: from 8 s (14 atoms, 36 k-points) to 92 s (84 atoms, 3 k-points, cell with vacuum) on 16 vCPUs (AMD EPYC), summing to 3.4 min.", "Together these used 9.5 vCPU-hours.", "These runs were for 4 cuts of its faces together."]}}